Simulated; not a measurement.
{"series": "Knocking O off chlorinated monoclinic HfO₂(-111), with 2.3 terminal Cl and 6.9 bridging Cl per nm², from atom 102", "what_changes": "the kick's angle from the normal, at one azimuth", "about": "These values are gathered from the members' own records, and the series may have further members that aren't given here. A pair of members is compared in the methods that have both. The methods disagree on it if two put it in opposite orders, each by more than any stated margin, and it's otherwise too close to tell if one is within that margin. Signs are counted likewise. A percentage is null where the mean size is within the margin. Agreement between methods doesn't show that they're right.", "quantities": [{"quantity": "the least kick that takes it off, in eV", "methods_and_checks": ["Molecular dynamics in r²SCAN in VASP, on few k-points, with each threshold found to within 3%. Where surfaces are compared, each has one site, chosen for its few bonds to the host, and beside a foreign atom if any is. It needn't be the easiest site. A group's atoms all get the same velocity, and the threshold for a recoil of just one of them could be quite different. A sample was searched again in other functionals. Three thresholds in r²SCAN were checked against electron-beam damage. A threshold's largest part is the energy to free an atom, which was checked by 24 elements' cohesive energies, without zero-point or spin–orbit terms. In r²SCAN those are a mean of 0.36 eV (6%) off, and the differences between elements 0.51 eV (25%), of which 94% have the right sign. The three thresholds meet the marks that were set beforehand, and those differences miss theirs, of 20%. Neither check has a surface of this sort, so it's unchecked."], "members": [{"member": "0°", "r²SCAN": 10.9}, {"member": "25°", "r²SCAN": 11.3}, {"member": "50°", "note": "It probably has to squeeze past another atom. Its own record lists doubts.", "r²SCAN": 13.5}]}, {"quantity": "the frozen removal energy, in eV", "methods_and_checks": ["In VASP, on few k-points. The energy to take the kicked atoms far away with every atom frozen, theirs and the slab's, as single points on the r²SCAN structure. The slab and the free atoms are each neutral, and each the lowest that a few starting spins led to. The other methods start from r²SCAN's electronic states, and only rVV10 has long-range dispersion. Nothing relaxes, so it's more than a desorption energy. It can't be measured."], "members": [{"member": "0°", "r²SCAN": 9.23, "r²SCAN+rVV10": 9.35, "PBEsol": 9.5, "RPBE": 8.32, "HSE06": 8.88}, {"member": "25°", "r²SCAN": 9.23, "r²SCAN+rVV10": 9.35, "PBEsol": 9.5, "RPBE": 8.32, "HSE06": 8.88}, {"member": "50°", "note": "Its own record lists doubts.", "r²SCAN": 9.23, "r²SCAN+rVV10": 9.35, "PBEsol": 9.5, "RPBE": 8.32, "HSE06": 8.88}], "agreement": {"margin": 0.1, "all methods": {"on_each_member's_sign": {"agree": 3, "disagree": 0}, "on_each_pair's_order": {"agree": 0, "disagree": 0, "too_close_to_tell": 3}}, "r²SCAN+rVV10 against r²SCAN": {"on_each_member's_sign": {"agree": 3, "disagree": 0}, "on_each_pair's_order": {"agree": 0, "disagree": 0, "too_close_to_tell": 3}, "mean_difference": 0.12, "mean_absolute_difference_as_percent_of_the_mean_size": 1.3, "mean_absolute_difference_in_changes_between_members_as_percent_of_their_mean_size": null}, "PBEsol against r²SCAN": {"on_each_member's_sign": {"agree": 3, "disagree": 0}, "on_each_pair's_order": {"agree": 0, "disagree": 0, "too_close_to_tell": 3}, "mean_difference": 0.27, "mean_absolute_difference_as_percent_of_the_mean_size": 2.9, "mean_absolute_difference_in_changes_between_members_as_percent_of_their_mean_size": null}, "RPBE against r²SCAN": {"on_each_member's_sign": {"agree": 3, "disagree": 0}, "on_each_pair's_order": {"agree": 0, "disagree": 0, "too_close_to_tell": 3}, "mean_difference": -0.91, "mean_absolute_difference_as_percent_of_the_mean_size": 9.9, "mean_absolute_difference_in_changes_between_members_as_percent_of_their_mean_size": null}, "HSE06 against r²SCAN": {"on_each_member's_sign": {"agree": 3, "disagree": 0}, "on_each_pair's_order": {"agree": 0, "disagree": 0, "too_close_to_tell": 3}, "mean_difference": -0.35, "mean_absolute_difference_as_percent_of_the_mean_size": 3.8, "mean_absolute_difference_in_changes_between_members_as_percent_of_their_mean_size": null}}}]}